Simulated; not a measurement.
{"formula": "Tl3MnSn2Te6", "space_group": "C2/m", "property": "Mössbauer parameters", "of": {"nucleus": "119Sn"}, "method": {"name": "r²SCAN+rVV10", "program": "dft", "known_error": "In our tests its isomer shifts missed 27 measured ones by 0.12 mm/s on average, and its splittings were typically a quarter off, and too large for tin(II)."}, "notes": ["The parameters are for atoms at rest. Velocities are for the γ ray of 23.87 keV. The splitting has the sign of eQVzz, for the excited level's tabulated quadrupole moment Q of −132 mb (Stone, IAEA, INDC(NDS)-0833, 2021).", "The hyperfine field rests on the calculated magnetic order, leaves out its orbital and dipolar parts, and isn't given as a value. At Sb in Pd₂MnSb it was 15% too large (Phys. Rev. C 13, OSTI 7362589).", "The isomer shift is against CaSnO₃ or SnO₂, from the density at the nucleus by a straight line that is fitted to the measured shifts of 27 sites. How well it ranks similar crystals hasn't been tested.", "Spin–orbit coupling is left out, which can move the gradients at and beside Tl, Sn and Te. In our tests it moved some heavy elements' by next to nothing, and Bi's in Bi₂Se₃ by over half.", "The gradients are those of the magnetic state, whose order, uneven filling of the orbitals or slight distortion can give a site a gradient or an asymmetry that the structure's symmetry forbids.", "The remaining notes are on the crystal's structure and ground state.", "r²SCAN+rVV10 can give a metal moments that are too large, or that the real one lacks, and can choose the wrong order."], "structure": {"cell": {"a": 7.495, "b": 12.936, "c": 8.036, "beta": 108.09}, "sites": [["Tl", "2a", 0, 0, 0], ["Tl", "4g", 0, 0.3233, 0], ["Mn", "2d", 0, 0.5, 0.5], ["Sn", "4h", 0, 0.1643, 0.5], ["Te", "4i", 0.2564, 0, 0.7199], ["Te", "8j", 0.2286, 0.3417, 0.7132]], "relaxed_in": "r²SCAN+rVV10", "starting_structure": "a calculated one from the Alexandria database"}, "values": {"sites": {"Sn": {"isomer_shift_mm_per_s": 2.68, "quadrupole_splitting_mm_per_s": -0.07, "Vzz_1e21_V_per_m2": 0.86, "asymmetry": 0.13, "Vzz_axis": "at 57° to its shortest bond (to Te)", "contact_hyperfine_field_T": null}}}, "ground_state": {"method": "r²SCAN+rVV10", "program": "dft", "energy_above_hull_meV_per_atom": 28, "magnetic_order": "ferromagnetic"}, "notes_on_the_results": {"notes": ["At Sn the calculation gives a contact hyperfine field of −81.7 T, counted as positive along the crystal's net spin moment.", "By Löwdin's projections, Sn's valence shell holds 1.65 s and 2.12 p electrons, of which the p orbital along the axis of Vzz holds 0.70 electrons, and the two across it 0.71 each on average. These counts move charge from anions to cations, so they compare only between sites with like neighbours, and to about 0.03 electron. In our tests an imbalance of under 0.2 electron followed the gradient poorly. In a few test crystals an s electron was worth about +3.6 mm/s of shift, and a p electron −0.4."]}, "run_times": {"this_property": ["r²SCAN+rVV10 single point with electric field gradients, 2 runs (12 atoms, spin-polarised): 78 s (567 k-points) and 2.5 min (294 k-points) on 16 vCPUs.", "r²SCAN+rVV10 single point (12 atoms, 294 k-points, spin-polarised): 2.2 min on 16 vCPUs (Intel Xeon).", "Together these used 95 vCPU-minutes."]}}